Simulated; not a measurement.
{"formula": "WO2F2", "space_group": "Cmcm", "property": "electronic permittivity and Born charges", "method": {"name": "HSE06 perturbation theory, with the ions held, on the structure from r²SCAN+rVV10", "program": "dft", "known_error": "In our tests of HSE06 on 19 crystals without moments, the electronic permittivity was typically 2% from the measured one, and at worst 35% too low."}, "notes": ["The indices and the reflectance, at normal incidence, hold well below the gap and above the vibrations, and the polarisability is by Clausius and Mossotti's relation. A single permittivity is a mean over directions, and the single index and the reflectance follow from the mean electronic permittivity. The principal indices are listed lowest first, and the birefringence is their spread.", "Tensors have x along a and y in the plane of a and b, and a Born tensor is that of the atom at its site's listed position, with a row for each direction of the field.", "The structure's stability wasn't tested in HSE06.", "The values leave out spin–orbit coupling.", "The remaining notes are on the crystal's structure and ground state.", "In a wide-gap oxide of Ti, V, Nb, Ta, Mo or W, the gap in r²SCAN+rVV10 is typically 0 to 15% below the measured edge of absorption, by our tests.", "With spin–orbit coupling a gap in r²SCAN+rVV10 is usually too narrow, so it needn't be nearer the real one than the gap without."], "structure": {"cell": {"a": 5.44, "b": 5.481, "c": 8.343}, "sites": [["W", "4c", 0, 0.1834, 0.25], ["O", "8g", 0.2485, 0.9797, 0.25], ["F", "8f", 0, 0.2532, 0.0323]], "relaxed_in": "r²SCAN+rVV10", "starting_structure": "a calculated one from the Materials Project"}, "values": {"electronic_permittivity": 3.5, "refractive_index": 1.87, "principal_refractive_indices": [1.657, 1.905, 2.03], "birefringence": 0.373, "reflectance_below_the_gap": 0.092, "electronic_polarisability_Å3_per_formula_unit": 6.75, "electronic_permittivity_tensor": [[4.12, 0, 0], [0, 3.63, 0], [0, 0, 2.75]], "born_charges_e": [{"site": "W", "mean": 6.86, "tensor": [[8.49, 0, 0], [0, 6.99, 0], [0, 0, 5.1]]}, {"site": "O", "mean": -2.34, "tensor": [[-3.6, 2.35, 0], [2.01, -2.75, 0], [0, 0, -0.68]]}, {"site": "F", "mean": -1.09, "tensor": [[-0.65, 0, 0], [0, -0.74, 0.29], [0, 0.26, -1.87]]}]}, "ground_state": {"method": "r²SCAN+rVV10", "program": "dft", "energy_above_hull_meV_per_atom": 0, "magnetic_order": "none"}, "notes_on_the_results": {"notes": ["Light that passes straight through the layers has indices of 1.905 and 2.030, which differ by 0.125."]}, "run_times": {"this_property": ["HSE06 single point (10 atoms, 18 k-points): 8 s on 16 vCPUs (Intel Xeon).", "HSE06 DFPT permittivity and Born charges with their ground state (10 atoms, 18 k-points, further k-points of its own for the field's response): 24 s on 16 vCPUs (AMD EPYC).", "Together these used 8.5 vCPU-minutes."]}}